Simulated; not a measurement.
{"formula": "ZnS", "space_group": "P3m1", "property": "electronic permittivity and Born charges", "method": {"name": "HSE06 perturbation theory, with the ions held, on the structure from r²SCAN", "program": "dft", "known_error": "In our tests of HSE06 on 19 crystals without moments, the electronic permittivity was typically 2% from the measured one, and at worst 35% too low."}, "notes": ["The indices and the reflectance, at normal incidence, hold well below the gap and above the vibrations, and the polarisability is by Clausius and Mossotti's relation. A single permittivity is a mean over directions, and the single index and the reflectance follow from the mean electronic permittivity. The principal indices are listed lowest first, and the birefringence is their spread.", "Tensors have x along a and y in the plane of a and b, and a Born tensor is that of the atom at its site's listed position, with a row for each direction of the field. An element's sites are numbered in the structure's order.", "The structure's stability wasn't tested in HSE06.", "The remaining notes are on the crystal's structure and ground state.", "The gap in r²SCAN is typically 20 to 30% too narrow, by our tests."], "values": {"electronic_permittivity": 5.13, "refractive_index": 2.26, "principal_refractive_indices": [2.262, 2.262, 2.27], "birefringence": 0.008, "reflectance_below_the_gap": 0.15, "electronic_polarisability_Å3_per_formula_unit": 5.41, "electronic_permittivity_tensor": [[5.12, 0, 0], [0, 5.12, 0], [0, 0, 5.15]], "born_charges_e": [{"site": "Zn1", "mean": 2.0, "tensor": [[1.98, 0, 0], [0, 1.98, 0], [0, 0, 2.04]]}, {"site": "Zn2", "mean": 2.0, "tensor": [[1.98, 0, 0], [0, 1.98, 0], [0, 0, 2.04]]}, {"site": "Zn3", "mean": 2.01}, {"site": "Zn4", "mean": 2.0}, {"site": "Zn5", "mean": 2.01}, {"site": "Zn6", "mean": 2.0}, {"site": "Zn7", "mean": 2.0, "tensor": [[1.98, 0, 0], [0, 1.98, 0], [0, 0, 2.04]]}, {"site": "Zn8", "mean": 2.01}, {"site": "Zn9", "mean": 2.0, "tensor": [[1.98, 0, 0], [0, 1.98, 0], [0, 0, 2.04]]}, {"site": "Zn10", "mean": 2.01}, {"site": "Zn11", "mean": 2.0}, {"site": "Zn12", "mean": 2.01}, {"site": "Zn13", "mean": 2.01}, {"site": "Zn14", "mean": 2.0}, {"site": "S1", "mean": -2.0, "tensor": [[-1.98, 0, 0], [0, -1.98, 0], [0, 0, -2.02]]}, {"site": "S2", "mean": -2.0, "tensor": [[-1.99, 0, 0], [0, -1.99, 0], [0, 0, -2.02]]}, {"site": "S3", "mean": -2.0, "tensor": [[-1.99, 0, 0], [0, -1.99, 0], [0, 0, -2.03]]}, {"site": "S4", "mean": -2.01}, {"site": "S5", "mean": -2.0}, {"site": "S6", "mean": -2.0, "tensor": [[-1.99, 0, 0], [0, -1.99, 0], [0, 0, -2.03]]}, {"site": "S7", "mean": -2.0}, {"site": "S8", "mean": -2.0, "tensor": [[-1.99, 0, 0], [0, -1.99, 0], [0, 0, -2.02]]}, {"site": "S9", "mean": -2.0}, {"site": "S10", "mean": -2.0, "tensor": [[-1.99, 0, 0], [0, -1.99, 0], [0, 0, -2.02]]}, {"site": "S11", "mean": -2.0, "tensor": [[-1.99, 0, 0], [0, -1.99, 0], [0, 0, -2.03]]}, {"site": "S12", "mean": -2.01}, {"site": "S13", "mean": -2.01}, {"site": "S14", "mean": -2.0, "tensor": [[-1.99, 0, 0], [0, -1.99, 0], [0, 0, -2.03]]}]}, "measured": ["Measured on ZnS (phase not stated): electronic permittivity 5.13.", "Measured on ZnS (phase not stated): electronic permittivity 5.17.", "Measured on ZnS (F-43m): refractive index 2.26 (infrared ATR material).", "Measured on ZnS (cubic, F-43m): refractive index 2.36 (polycrystal, at 600 nm, CVD, hot isostatically pressed, multispectral grade).", "Measured on ZnS (F-43m): refractive index 2.37 (at 589 nm).", "Measured on ZnS (wurtzite, P63mc): size of the birefringence 0.004 (single crystal, at 1400 nm).", "Measured on ZnS (wurtzite, P63mc): size of the birefringence 0.02."], "structure": {"cell": {"a": 3.81, "c": 43.599}, "sites": [["Zn", "1a", 0, 0, 0], ["Zn", "1a", 0, 0, 0.1429], ["Zn", "1a", 0, 0, 0.2859], ["Zn", "1a", 0, 0, 0.5001], ["Zn", "1a", 0, 0, 0.7143], ["Zn", "1b", "1/3", "2/3", 0.2144], ["Zn", "1b", "1/3", "2/3", 0.4286], ["Zn", "1b", "1/3", "2/3", 0.5716], ["Zn", "1b", "1/3", "2/3", 0.7857], ["Zn", "1b", "1/3", "2/3", 0.9287], ["Zn", "1c", "2/3", "1/3", 0.0715], ["Zn", "1c", "2/3", "1/3", 0.3573], ["Zn", "1c", "2/3", "1/3", 0.643], ["Zn", "1c", "2/3", "1/3", 0.8572], ["S", "1a", 0, 0, 0.0894], ["S", "1a", 0, 0, 0.2324], ["S", "1a", 0, 0, 0.4465], ["S", "1a", 0, 0, 0.6608], ["S", "1a", 0, 0, 0.9465], ["S", "1b", "1/3", "2/3", 0.1608], ["S", "1b", "1/3", "2/3", 0.3751], ["S", "1b", "1/3", "2/3", 0.5181], ["S", "1b", "1/3", "2/3", 0.7322], ["S", "1b", "1/3", "2/3", 0.8751], ["S", "1c", "2/3", "1/3", 0.0179], ["S", "1c", "2/3", "1/3", 0.3037], ["S", "1c", "2/3", "1/3", 0.5894], ["S", "1c", "2/3", "1/3", 0.8036]], "relaxed_in": "r²SCAN", "starting_structure": "a calculated one from the Materials Project"}, "ground_state": {"method": "r²SCAN", "program": "dft", "energy_above_hull_meV_per_atom": 0, "magnetic_order": "none"}, "run_times": {"this_property": ["HSE06 single point (28 atoms, 25 k-points): 51 s on 16 vCPUs (Intel Xeon).", "HSE06 DFPT permittivity and Born charges with their ground state (28 atoms, 25 k-points, further k-points of its own for the field's response): 4.7 min on 32 vCPUs (AMD EPYC).", "Together these used 2.7 vCPU-hours."]}}